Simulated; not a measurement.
{"formula": "Sr5PbO6", "space_group": "C2/m", "property": "relaxed structure and formation energy", "method": {"name": "r²SCAN", "program": "dft", "known_error": "On oxides and halides in our tests, it missed measured formation enthalpies by 0.07 eV per atom and volumes by 1% on average. Its competing phases and elements may have used any of our builds. Put on one zero, their energies agreed within 0.13 meV per atom in nine of ten, but about one magnetic run in fifty ended in another state."}, "notes": ["A learned potential took the relaxation's first steps, and DFT finished it. No distortion of lower symmetry was looked for, except any that an order of spins or orbitals brings, so the crystal may be unstable against one.", "The values with spin–orbit coupling rest on a further run, with no atom moved. All the others leave it out. In our tests on four compounds of Pb, formation energies lay 0.12 eV per atom below measured enthalpies on average without the coupling, and 0.03 below with it.", "The hull is built from a list of measured and predicted phases of these elements, in the same method. Most of those were relaxed by a learned potential and then loosely by DFT, which in a few left the potential's cell as it was.", "Without spin–orbit coupling, which lowers free atoms of Tl, Pb, Bi and Po, the cohesive energy is too high.", "A label such as Sr1 counts that element's sites, in the structure's order.", "The formation energy is relative to fcc Sr (ferromagnetic in r²SCAN, unlike the real metal; the moments lower that metal by about 8 meV per Sr atom), fcc Pb and O₂ molecules.", "Our list of phases has no other structure of this formula, so none was compared.", "The gap in r²SCAN is typically 20 to 30% too narrow, by our tests.", "With spin–orbit coupling a gap in r²SCAN is usually too narrow, so it needn't be nearer the real one than the gap without."], "structure": {"cell": {"a": 6.33, "b": 10.96, "c": 6.326, "beta": 109.49}, "sites": [["Sr", "2a", 0, 0, 0], ["Sr", "4g", 0, 0.335, 0], ["Sr", "4h", 0, 0.167, 0.5], ["Pb", "2d", 0, 0.5, 0.5], ["O", "4i", 0.2442, 0, 0.7546], ["O", "8j", 0.2451, 0.1704, 0.2461]], "relaxed_in": "r²SCAN", "before_relaxation": {"source": "a calculated one from the Alexandria database", "space_group": "C2/m", "cell": {"a": 6.386, "b": 11.06, "c": 6.383, "beta": 109.47}, "sites": [["Sr", "2a", 0, 0, 0], ["Sr", "4g", 0, 0.335, 0], ["Sr", "4h", 0, 0.1671, 0.5], ["Pb", "2d", 0, 0.5, 0.5], ["O", "4i", 0.244, 0, 0.7551], ["O", "8j", 0.2449, 0.1705, 0.2459]]}}, "values": {"formation_energy_eV_per_atom": -2.669, "energy_above_hull_meV_per_atom": 18, "cohesive_energy_eV_per_atom": 5.07, "band_gap_eV": 3.45, "gap_is_direct": false, "least_direct_gap_eV": 3.6, "density_g_per_cm3": 5.95, "volume_Å3_per_atom": 17.24, "magnetic_order": "none", "formation_energy_with_spin_orbit_eV_per_atom": -2.647, "band_gap_with_spin_orbit_eV": 3.13, "least_direct_gap_with_spin_orbit_eV": 3.13, "dimensions_of_bonding": 3, "is_polar": false, "nearest_neighbours_Å": {"Sr–O": 2.53, "Pb–O": 2.63}, "neighbours": {"Sr1": "6 O (2 at 2.53 and 4 at 2.59 Å) [SrO₆ octahedron]", "Sr2": "6 O (2 at 2.54, 2 at 2.57 and 2 at 2.59 Å) [SrO₆ octahedron]", "Sr3": "6 O at 2.58 Å [SrO₆ octahedron]", "Pb": "6 O (4 at 2.63 and 2 at 2.64 Å) [PbO₆ octahedron]", "O1": "5 Sr (1 at 2.53, 2 at 2.57 and 2 at 2.58 Å) and 1 Pb at 2.64 Å", "O2": "5 Sr (1 at 2.54, 2 at 2.58 and 2 at 2.59 Å) and 1 Pb at 2.63 Å"}, "shortest_distances_of_other_pairs_Å": {"Sr–Sr": 3.62, "Sr–Pb": 3.64}, "lowest_mixture_of_other_formulas": [{"formula": "SrO", "space_group": "Fm-3m", "share_of_atoms": 0.833, "formation_energy_eV_per_atom": -2.976, "structure_is_from": "the Materials Project"}, {"formula": "PbO", "space_group": "P4/nmm", "share_of_atoms": 0.167, "formation_energy_eV_per_atom": -1.248, "structure_is_from": "the Materials Project"}], "energy_above_that_mixture_meV_per_atom": 18}, "notes_on_the_results": {"notes": ["Through their 6 O, Sr1 and Sr2 each share edges with 10 Sr and 2 Pb, and corners with 4 Sr (Sr–O–Sr 177 to 178°) and 2 Pb. Through its 6 O, Sr3 shares edges with 9 Sr and 3 Pb, and corners with 6 Sr (Sr–O–Sr 177 to 178°). Through its 6 O, Pb shares edges with 12 Sr, and corners with 6 Sr.", "The relaxed crystal is itself among the listed phases, one from Alexandria.", "No moments survive from a start with parallel spins.", "The band gap is indirect, from the zone-boundary point k = (0, 0, 0.5) to the zone-boundary point k = (0, 1, 0). The least direct gap lies at the zone-boundary point k = (0, 0, 0.5). Here k is in the reciprocal axes of the conventional cell."]}, "run_times": {"relaxation_and_ground_state": ["The learned potential PET-MAD, first guess at the structure, which DFT may not use (12 atoms): 13 s on 4 vCPUs (AMD EPYC).", "r²SCAN single point, 3 runs (12 atoms): from 11 s (36 k-points) to 27 s (60 k-points, spin-polarised) on 4 vCPUs, summing to 52 s.", "r²SCAN relaxation (12 atoms, 60 k-points, 4 steps): 10 s on 16 vCPUs (Intel Xeon).", "r²SCAN single point with band energies (12 atoms, 60 k-points, bands at 118 k-points): 11 s on 16 vCPUs (Intel Xeon).", "r²SCAN single point with band energies, 2 runs (12 atoms, 60 k-points): 7 s (bands at 17 k-points) and 12 s (bands at 65 k-points) on 4 vCPUs (AMD EPYC).", "r²SCAN+SOC single point with band energies, 2 runs (12 atoms, 36 k-points): 5 s (bands at 8 k-points) and 6 s (with a search for the band edges over many further k-points) on 16 vCPUs (AMD EPYC).", "Together these used 14 vCPU-minutes."]}}